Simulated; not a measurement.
{"formula": "Cs2KAuO2", "space_group": "P4_2/mnm", "property": "orbital make-up of the electronic states", "method": {"name": "r²SCAN+rVV10, with Löwdin's projections of the states", "program": "our DFT code", "known_error": "In our tests on 61 crystals, our DFT code and VASP agreed within 0.05 eV on a centre and 1 point on a share nine times in ten, but another choice of orbitals often changes a share by 10 to 60% of itself, and typically moves a centre by 0.1 eV, or by 0.3 for an early metal's d and 0.7 for a metal's p."}, "notes": ["Our DFT code projects the states on free atoms' orbitals, made orthogonal by Löwdin's method, and our own script averages over energy, so counts and shares are approximate.", "A shell's centre is the mean energy of the middle 80% of its filled states, over all its element's atoms, and its marks are the means around their 10% and 90% points. Its count includes its share of the bonds, so a formally empty shell has one too.", "What a shell has below the lowest energy that is counted, as in the 2s bands of N, O and F, is left out, so its count can be short.", "Energies are from the valence-band top, and states are counted down to −12 eV, or −17 for Cs 5p and K 3p. A shell may have gaps between its marks, so its centre is a mean and needn't be a level. Weight in a distant band can pull a mark far out, and the centre too.", "The shares of the highest filled and the lowest empty state are means over any states that are degenerate with them. Those within 0.3 eV can differ, since a flatter band nearby can outweigh that state.", "The empty d shell of Cs isn't projected on, so the other atoms' shares take in part of that weight.", "These states are calculated without spin–orbit coupling, which would split Au 5d and Cs 5p.", "The remaining notes are on the crystal's structure and ground state.", "In our tests on compounds of Rh, Ir, Pd, Pt or Au with oxygen or a halogen, the gap in r²SCAN+rVV10 was typically 30 to 50% narrower than HSE06's, which may itself be too wide."], "caution": "Some of these results are doubtful; see the notes after them.", "structure": {"cell": {"a": 6.37, "c": 7.76}, "sites": [["Cs", "4d", 0, 0.5, 0.25], ["K", "2a", 0, 0, 0], ["Au", "2b", 0, 0, 0.5], ["O", "4f", 0.2776, 0.2776, 0]], "relaxed_in": "r²SCAN+rVV10", "starting_structure": "a calculated one, made by putting other elements into a structure from the Materials Project or the Crystallography Open Database and relaxing it with the learned potential PET-OMat"}, "values": {"filled_shells": {"Cs 5p": {"electrons_per_atom": 5.9, "centre_eV": -8.57, "lower_mark_eV": -9.0, "upper_mark_eV": -7.9}, "K 3p": {"electrons_per_atom": 5.9, "centre_eV": -14.68, "lower_mark_eV": -14.9, "upper_mark_eV": -14.3}, "Au 5d": {"electrons_per_atom": 9.4, "centre_eV": -3.48, "lower_mark_eV": -4.6, "upper_mark_eV": -1.4}, "O 2p": {"electrons_per_atom": 5.2, "centre_eV": -1.85, "lower_mark_eV": -4.7, "upper_mark_eV": -0.3}}, "shares_within_0.3_eV_of_the_valence_band_top_percent": {"O 2p": 71, "Au 5d": 23, "the rest": 6}, "shares_within_0.3_eV_of_the_conduction_band_bottom_percent": {"O 2p": 8, "Au 5d": 3, "the rest": 89}, "shares_of_the_highest_filled_state_percent": {"O 2p": 76, "Au 5d": 19, "the rest": 5}, "shares_of_the_lowest_empty_state_percent": {"O 2p": 8, "Au 5d": 3, "the rest": 89}}, "ground_state": {"method": "r²SCAN+rVV10", "program": "our DFT code", "energy_above_hull_meV_per_atom": 39, "magnetic_order": "none"}, "notes_on_the_results": {"notes": ["The highest energy at which Cs 5p holds most of the states is −7.82 eV, and the next band begins 2.55 eV above that. The highest energy at which K 3p holds most of the states is −14.22 eV, and the next band begins 4.90 eV above that.", "The rest of the states lies in shells that aren't named, such as most elements' outer s, or in no orbital, as between the atoms. At the conduction-band bottom it is so large that the named shells are a poor description. Most metals' empty p shells aren't projected on, so their neighbours' counts and shares take in part of that weight."]}, "run_times": {"this_property": ["Our DFT code, r²SCAN+rVV10 single point with density of states (12 atoms, 4×4×4 k-mesh, 567-point k-mesh for the density of states): 19 s on 16 vCPUs (Intel Xeon)."]}}